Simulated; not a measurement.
{"formula": "Mo2Cr3C2", "space_group": "C2/m", "property": "orbital make-up of the electronic states", "method": {"name": "r²SCAN, with Löwdin's projections of the states", "program": "our DFT code", "known_error": "In our tests on 61 crystals, our DFT code and VASP agreed within 0.05 eV on a centre and 1 point on a share nine times in ten, but another choice of orbitals often changes a share by 10 to 60% of itself, and typically moves a centre by 0.1 eV, or by 0.3 for an early metal's d and 0.7 for a metal's p."}, "notes": ["Our DFT code projects the states on free atoms' orbitals, made orthogonal by Löwdin's method, and our own script averages over energy, so counts and shares are approximate.", "A shell's centre is the mean energy of the middle 80% of its filled states, over all its element's atoms, and its marks are the means around their 10% and 90% points. Its count includes its share of the bonds, so a formally empty shell has one too.", "Energies are from the Fermi level, and states are counted down to −17 eV. A shell may have gaps between its marks, so its centre is a mean and needn't be a level. Weight in a distant band can pull a mark far out, and the centre too.", "Densities of states are of both spins, and are converged to about 5%, except beside narrow peaks and in dips. Those at the Fermi level are averaged over about 0.1 eV, so beside a steep edge they take in its tail.", "The rest of the states lies in shells that aren't named, such as most elements' outer s, or in no orbital, as between the atoms. Most metals' empty p shells aren't projected on, so their neighbours' counts and shares take in part of that weight.", "The remaining notes are on the crystal's structure and ground state.", "r²SCAN puts the magnetic metals Cr, Fe and Co too low in energy beside many of their compounds, so one that has been made can seem unstable, most of all where that element is among its competing phases."], "caution": "The crystal's structure or ground state is in some doubt; see the notes after the results.", "values": {"filled_shells": {"Mo 4d": {"electrons_per_atom": 5.1, "centre_eV": -3.13, "lower_mark_eV": -6.5, "upper_mark_eV": -0.8}, "Cr 3d": {"electrons_per_atom": 5.1, "centre_eV": -2.71, "lower_mark_eV": -6.3, "upper_mark_eV": -0.5}, "C 2p": {"electrons_per_atom": 3.3, "centre_eV": -5.28, "lower_mark_eV": -6.9, "upper_mark_eV": -2.7}}, "states_at_the_fermi_level_per_eV_per_atom": 0.6, "mean_states_per_eV_per_atom_in_ranges_from_the_fermi_level": {"−1.5 to 0 eV": 0.64, "−0.3 to 0 eV": 0.58, "0 to 0.3 eV": 0.71, "0 to 1.5 eV": 0.86}, "shares_at_the_fermi_level_percent": {"Cr 3d": 68, "Mo 4d": 26, "C 2p": 4, "the rest": 2}, "states_at_the_fermi_level_per_eV_per_atom_of_its_element": {"Mo 4d": 0.56, "Cr 3d": 0.95, "C 2p": 0.075}}, "structure": {"cell": {"a": 8.468, "b": 2.852, "c": 6.698, "beta": 114.85}, "sites": [["Mo", "4i", 0.3375, 0, 0.2093], ["Cr", "2a", 0, 0, 0], ["Cr", "4i", 0.125, 0, 0.4391], ["C", "4i", 0.3591, 0, 0.7624]], "relaxed_in": "r²SCAN", "starting_structure": "a calculated one from the Alexandria database"}, "ground_state": {"method": "r²SCAN", "program": "our DFT code", "energy_above_hull_meV_per_atom": 139, "magnetic_order": "ferromagnetic", "kind_of_order_is_decided_in_this_method": false}, "notes_on_the_results": {"notes": ["Within 1.5 eV of the Fermi level the density of states, per eV and atom and averaged over about 0.1 eV, is highest (1.13) at the upper end of that range. Within 1.5 eV of the Fermi level it is lowest (0.57) at −0.10 eV.", "The remaining notes are on the crystal's structure and ground state.", "The magnetic order is undecided, since the lowest states are too close to rank with confidence. DFT often gives a metal weak moments that the real one lacks, so this one's may not be real."]}, "run_times": {"this_property": ["Our DFT code, r²SCAN single point with density of states (7 atoms, 14×14×14 k-mesh, 25×25×25 k-mesh for the density of states, spin-polarised): 6.6 min on 16 vCPUs (AMD EPYC)."]}}